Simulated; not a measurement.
{"formula": "ZnCoFe4O8", "space_group": "R3m", "property": "band gap and magnetic moments under pressure", "method": {"name": "r²SCAN+U (U = 2.3 eV on Co and 2.5 eV on Fe), from cells of slightly less and more volume with the shape and atoms relaxed, at 0 K", "program": "dft", "known_error": "In our tests of r²SCAN on nine mostly stiff crystals without moments, the gap's dE/d ln V was on average 1.0 eV from the measured one and its dE/dP 7 meV per GPa, though a soft crystal's error per GPa can be many times that, and those tests say nothing of a magnet's slopes."}, "notes": ["The remaining notes are on the crystal's structure and ground state.", "In our tests on oxides, the gap in r²SCAN with a U missed measured ones by 0.5 eV on average, and was about as often too wide as too narrow.", "r²SCAN+U can choose the wrong magnetic order, or give one to a crystal that really has none."], "caution": "The crystal's structure or ground state is in some doubt; see the notes after the results.", "structure": {"cell": {"a": 5.962, "c": 14.606}, "sites": [["Zn", "3a", 0, 0, 0], ["Co", "3a", 0, 0, 0.3766], ["Fe", "3a", 0, 0, 0.6218], ["Fe", "9b", 0.169, 0.831, 0.8318], ["O", "3a", 0, 0, 0.2413], ["O", "3a", 0, 0, 0.754], ["O", "9b", 0.1558, 0.8442, 0.0896], ["O", "9b", 0.1733, 0.8267, 0.5772]], "relaxed_in": "r²SCAN+U (U = 2.3 eV on Co and 2.5 eV on Fe)", "starting_structure": "a calculated one from the Materials Project"}, "values": {"gap_slope_with_pressure_meV_per_GPa": -16.9, "gap_slope_with_log_volume_eV": 3.14, "least_direct_gap_slope_with_log_volume_eV": 1.32, "log_moment_slope_with_log_volume": 0.14, "hydrostatic_bulk_modulus_GPa": 186}, "ground_state": {"method": "r²SCAN+U", "program": "dft", "energy_above_hull_meV_per_atom": 24, "band_gap_eV": 1.3, "magnetic_order": "ferrimagnetic"}, "notes_on_the_results": {"notes": ["With 2% less and more volume (steps of 0.02 in ln V), and the shape and atoms relaxed, in the same magnetic order, the pressure changes by +3.88 and −3.56 GPa, which is a bulk modulus of 186 GPa. Each 1% of volume changes a by 0.33% and c by 0.34%.", "The r²SCAN+U gap changes by −63 meV when squeezed and by +63 meV when stretched, so dE/d ln V is 3.14 eV and dE/dP is −16.9 meV per GPa.", "The least direct gap changes by −26 meV when squeezed and by +27 meV when stretched, so its dE/d ln V is 1.32 eV and its dE/dP is −7.1 meV per GPa.", "The integral of the spin density's size, which is 1.50 μB per atom, changes by −0.29% when squeezed and by +0.28% when stretched, so d ln m/d ln V is 0.14. The net moment doesn't change.", "The remaining notes are on the crystal's structure and ground state.", "Another structure of this formula, one from the Materials Project in space group F-43m, lies 18 meV per atom below the crystal."]}, "run_times": {"this_property": ["r²SCAN+U relaxation in a fixed cell, 5 runs (14 atoms, 320 k-points, spin-polarised): from 26 s (2 steps) to 54 s (4 steps) on 16 vCPUs (Intel Xeon), summing to 3.3 min.", "r²SCAN+U single point with band energies, 3 runs (14 atoms, 320 k-points, bands at 35 k-points, spin-polarised): 13 to 29 s each on 16 vCPUs, summing to 61 s.", "Together these used 69 vCPU-minutes."]}}